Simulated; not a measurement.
{"formula": "V3GeC", "space_group": "Cmcm", "property": "dilute substitutional solute", "of": {"solute": "Si"}, "method": {"name": "r²SCAN supercell, relaxed in a fixed cell and corrected for its strain", "program": "dft", "known_error": "In pure non-magnetic metals, plain r²SCAN missed 22 measured heats of solution by 0.13 eV on average and up to 0.5, 32 changes of volume by 0.6 Å³ and up to 3.8, with transition metals' the worst, and 18 bindings with a vacancy by 0.07 eV and up to 0.2, and all three heats at saturation were 0.3 to 0.7 eV too high; no compound was checked."}, "notes": ["One atom of Si took the place of one of Ge or V or C in a supercell of 80 atoms that repeats every 9.9 Å, and the atoms were relaxed in the fixed cell. Each of four unlike sites was calculated.", "An element's sites are numbered in the order in which the structure lists them."], "values": {"replaces": "Ge", "heat_of_solution_from_its_element_eV": -1.14, "chemical_potential_of_the_replaced_atom_for_that_heat_from_its_element_eV": -0.7, "heat_of_solution_at_saturation_eV": 0.15, "change_of_volume_Å3_per_solute_atom": -2.0}, "structure": {"cell": {"a": 3.058, "b": 9.949, "c": 7.819}, "sites": [["V", "4c", 0, 0.0413, 0.25], ["V", "8f", 0, 0.3702, 0.0484], ["Ge", "4c", 0, 0.7438, 0.25], ["C", "4a", 0, 0, 0]], "relaxed_in": "r²SCAN", "starting_structure": "a calculated one from the Materials Project"}, "ground_state": {"method": "r²SCAN", "program": "dft", "energy_above_hull_meV_per_atom": 0, "magnetic_order": "none"}, "notes_on_the_results": {"notes": ["Its heat of solution on Ge is −1.14 eV, counted from Si (space group Fd-3m), so dissolving it gives off heat. That is for the growth of the host that favours the solute most, with a chemical potential, counted from the element at 0 K, of −0.70 eV for Ge, in equilibrium with solid V₁₀Ge₆C (structure by analogy) and solid V₂C (structure by analogy). The heat would be 2.22 eV on V1, 2.35 eV on C and 2.58 eV on V2, in the growth that favours each. So those differences needn't be site preferences. The Si prefers the site of Ge to that of V1 by 3.45 eV where the host is grown poorest in Ge or C, and the site of Ge to that of V1 by 3.23 eV where it is poorest in V. At saturation the heat on Ge is 0.15 eV, with chemical potentials, counted from the elements at 0 K, of −1.16 eV for Si and −0.58 eV for Ge, in equilibrium with solid V₃SiC (structure by analogy). That heat depends on how stable solid V₃SiC really is, for which only a predicted structure was used. The higher the heat at saturation, the less dissolves.", "With the Si on Ge, relaxing moves the nearest atoms: 9 V by 0.04 Å inwards on average. The Si ends 0.02 Å off the site, and as nearest neighbours has 9 V at 2.49 to 2.90 Å. By the cell's stress and the host's bulk modulus, each atom of Si would shrink the crystal by 2.0 Å³, or 17% of a mean atom's volume. This state has no moments, and no run started with one on the solute.", "On V1 the Si would change the volume by −0.2 Å³, and has 2 C at 1.92 Å. On C it would change the volume by +12.3 Å³, and has 6 V at 2.21 to 2.25 Å. On V2 it would change the volume by +0.3 Å³, and has 2 C at 1.95 Å.", "No site between the atoms was calculated. Each cell was relaxed again after the Si had been pushed 0.3 Å off its place, so that no symmetry could hold it. That gained no more than 0.02 eV. A lower form may still have been missed. Zero-point motion and the entropy of vibrations are left out."]}, "run_times": {"this_property": ["Choice of a supercell: 3 s on 16 vCPUs (AMD EPYC).", "r²SCAN single point (10 atoms, 1,200 k-points): 4 s on one H100 GPU.", "r²SCAN single point, 10 runs: from 37 s (10 atoms, 1,200 k-points) to 3.4 min (80 atoms, 150 k-points) on 16 vCPUs (AMD EPYC), summing to 21 min.", "r²SCAN relaxation in a fixed cell, 12 runs (80 atoms, 3×3×3 k-mesh): from 51 s (5 steps) to 2.4 min (6 steps) on 16 vCPUs (AMD EPYC), summing to 17 min.", "Together these used 10 vCPU-hours and 4 s of an H100.", "Its runs, timed or not, include those on the perfect crystal, but not any shared ones behind its elements' energies and its competing phases."]}}